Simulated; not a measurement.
{"formula": "ZrSi2O6", "space_group": "C2/c", "property": "point defect", "of": {"defect": "F on O's site", "site": ["O", "8f", 0.1447, 0.2553, 0.2124]}, "method": {"name": "HSE06 supercell at one k-point, with the atoms held where r²SCAN left them after a search in PBEsol, and corrected for its size", "program": "VASP 6.6.1, with our DFT code for the band gap and the permittivities, and pydefect 0.10.1 for the correction"}, "notes": ["Only the nearest neighbours are listed, so longer bonds may be left out.", "The remaining notes are on the crystal's structure and ground state.", "The gap in r²SCAN is typically 20 to 30% too narrow, by our tests."], "caution": "Some of these results are doubtful; see the notes after them.", "structure": {"cell": {"a": 9.901, "b": 9.202, "c": 5.373, "beta": 109.2}, "sites": [["Zr", "4e", 0, 0.1175, 0.25], ["Si", "8f", 0.2011, 0.4208, 0.2432], ["O", "8f", 0.1228, 0.0643, 0.6418], ["O", "8f", 0.1447, 0.2553, 0.2124], ["O", "8f", 0.1442, 0.4998, 0.9595]], "relaxed_in": "r²SCAN", "starting_structure": "a calculated one from the Alexandria database"}, "values": {"host_band_gap_eV": 6.79, "stable_charges": [1, 0, -1], "further_charges_may_be_stable": true, "transition_levels": [{"charges": "+1/0", "above_valence_band_eV": 5.34, "below_conduction_band_eV": 1.44}, {"charges": "0/-1", "above_valence_band_eV": 5.75, "below_conduction_band_eV": 1.04}]}, "ground_state": {"method": "r²SCAN", "program": "our DFT code", "energy_above_hull_meV_per_atom": 58, "magnetic_order": "none"}, "notes_on_the_results": {"notes": ["Charges from +1 to −3 were calculated, in a supercell of 72 atoms whose images lie 9.9 Å apart. There, at one mean-value k-point, away from Γ, VASP relaxed 22 defect structures with PBEsol, and then, with r²SCAN, the best at each charge that the defect held. A relaxation stops, often at its first step in the second functional, once it is predicted to gain under 4 meV more in the first or 8 meV in the second, and that gain is counted. One that runs out of steps may have up to 50 meV left. The size correction (after Kumagai and Oba) uses a static permittivity of 6.6 to 8.1 by axis. Of three sites it is on the one that is lowest at a charge of +1, by 0.45 and 0.76 eV in PBEsol. Its other charges were started only there, and on another site its levels may differ.", "VASP then ran HSE06 on four of the defect's structures and on the perfect cell, with the atoms held. Those are the states that were stable in r²SCAN or might become so, and the hybrid hasn't tested any other charge. The valence-band top is the perfect cell's highest level, moved by r²SCAN's step from its k-point to the true top, and the gap of 6.8 eV is HSE06's by our DFT code.", "The study in r²SCAN has these doubts. A charge more negative than −1 would be unusual for this defect, and isn't counted. Its last electrons may be trapped on the host's atoms beside it. By this method an electron also traps itself in the perfect crystal, by 0.96 eV, so no more than the rest of its depth binds it to the defect. Whether a charge more negative than −1 is stable isn't known, since that turns on an energy that this method can't give. The hybrid ran only on its structures, so a level beside a charge of −2 isn't settled here either.", "As the Fermi level rises through the gap, the defect's charge seems to go from +1 to 0, then −1, then −2. (+1/0) lies 5.34 eV above the valence-band top and 1.44 eV below the conduction-band bottom. (0/−1) lies 5.75 eV above the valence-band top and 1.04 eV below the conduction-band bottom. (−1/−2) isn't settled, and came out 6.60 eV above the valence-band top and 0.19 eV below the conduction-band bottom.", "Counting from the valence-band top, the study from r²SCAN's energies, in the same gap, has (+1/0) at 4.62 eV; (0/−1) unsettled at 6.34 eV; (−1/−2) at 6.51 eV. That study's energy at a charge of 0 isn't plain r²SCAN's, whose self-interaction tends to spread a carrier. The trapped electron's energy is taken from its orbital, as calculated in the same structure without that carrier. Not all of that study's levels are settled.", "At a charge of +1, it has 1 Si at 1.66 Å and 1 Zr at 2.26 Å, where O had 1 Si at 1.61 Å and 1 Zr at 1.97 Å. At a charge of 0, with one unpaired electron and 84% of the atoms' spin on one Zr, it has 1 Si at 1.63 Å and 1 Zr at 2.32 Å, where O had 1 Si at 1.61 Å and 1 Zr at 1.97 Å. At a charge of −1, it has 1 Zr at 2.00 Å and 1 O at 2.42 Å, where O had 1 Si at 1.61 Å and 1 Zr at 1.97 Å (of which 1 Si is now 2.50 Å away), and lies 1.3 Å off the site. At a charge of −2, with one unpaired electron and 89% of the atoms' spin on two Zr, it has 1 Zr at 2.02 Å, 1 O at 2.43 Å and 1 Si at 2.45 Å, where O had 1 Si at 1.61 Å and 1 Zr at 1.97 Å, and lies 1.3 Å off the site.", "With self-interaction taken out, the study in r²SCAN traps an electron 2.16 eV from the conduction-band bottom, at a charge of 0. Methods can differ by half an eV or more on such a carrier, even on one structure.", "That near the conduction-band bottom, and at so high a charge, (−1/−2) may not lie in the gap at all, given the error of the correction for the cell's size.", "In the study in r²SCAN, the last electron at a charge of −1 is bound hardly more deeply, if at all, than one that traps itself in the perfect crystal, which gains 0.96 eV with its self-interaction avoided. So it may belong or pass to the host, and that charge may not be stable. HSE06 often makes so wide a gap too narrow, by a few tenths of an eV or, in the widest, by over 2 eV, so levels may lie further from one edge or both than is given, and one just inside the true gap may be missed."], "on_the_method": {"known_error": "Twenty donors' levels were 0.13 eV from measured ones on average, but the eight deeper than 0.1 eV were 0.3 off and the worst 1.2."}}, "run_times": {"this_property": ["Our DFT code, r²SCAN single point (18 atoms, 45 k-points): 8 s on 4 vCPUs (Intel Xeon 6975P-C).", "Our DFT code, HSE06 single point with band energies (18 atoms, 24 k-points, bands at 3 k-points): 52 s on 16 vCPUs (Intel Xeon).", "Our DFT code, r²SCAN single point with band energies (18 atoms, 90 k-points, bands at 4 k-points): 53 s on 4 vCPUs (AMD EPYC 7R43).", "Our DFT code, r²SCAN DFPT Γ-point phonons, permittivity and Born charges with their ground state (18 atoms, 45 k-points, further k-points of its own for the field's response): 26 s on 16 vCPUs (AMD EPYC).", "pydefect, finite-size charge corrections, 30 runs: 2 to 4 s each on 4 vCPUs, summing to 79 s.", "Its runs, timed or not, include those on the perfect crystal, and the semilocal search for the defect's structures."]}}